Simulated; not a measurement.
{"formula": "NaLi2TlCl6", "space_group": "R3", "property": "spin–orbit splittings at the band edges", "method": {"name": "r²SCAN with spin–orbit coupling", "program": "dft", "known_error": "In our tests on 11 semiconductors with no atom heavier than tellurium, r²SCAN's split-off energies were typically 5% under the measured ones (in Carrier and Wei, arXiv:cond-mat/0403409), while its gaps are usually too narrow, and its spin splittings have had only one test against measurement (Sakano et al., arXiv:1205.3005)."}, "notes": ["The bands, and so the gap, were made self-consistent with spin–orbit coupling, with no atom moved.", "Coordinates of k are in the reciprocal axes of the conventional cell.", "The remaining notes are on the crystal's structure and ground state.", "The gap of a halide in r²SCAN is typically 25 to 35% too narrow, by our tests."], "values": {"r²SCAN_gap_without_the_coupling_eV": 2.77, "r²SCAN_gap_with_the_coupling_eV": 2.76, "valence_top_at": "near k = (0.14, 0.14, 0)", "conduction_bottom_at": "Γ", "valence_spin_splitting_meV": 32, "conduction_spin_splitting_meV": 0, "conduction_spin_splitting_coefficient_α_eV_Å": "under 0.05"}, "structure": {"cell": {"a": 6.58, "c": 18.094}, "sites": [["Na", "3a", 0, 0, 0], ["Li", "3a", 0, 0, 0.2006], ["Li", "3a", 0, 0, 0.7025], ["Tl", "3a", 0, 0, 0.5094], ["Cl", "9b", 0.0156, 0.3437, 0.773], ["Cl", "9b", 0.0456, 0.7002, 0.2703]], "relaxed_in": "r²SCAN", "starting_structure": "a calculated one from the Alexandria database"}, "ground_state": {"method": "r²SCAN", "program": "dft", "energy_above_hull_meV_per_atom": 10, "magnetic_order": "none"}, "notes_on_the_results": {"notes": ["Without the coupling, neither edge is a threefold level that lies clear of the other bands, so no split-off energy is given.", "Spins at the valence edge: the band's two branches lie 32 meV apart. The edge is a valley away from the k-points at which time reversal makes them meet, so it has no linear coefficient. Of such points the band comes nearest to the edge at the zone-boundary point k = (0, 0, 1.5), 22 meV lower, near which its branches part by 2αk, with α of 0.11 eV Å along [0 0 1] and next to nothing across it.", "Spins at the conduction edge: the band's two branches lie within 1 meV of each other. Near Γ they have no splitting that is linear in k, or one with a coefficient under 0.05 eV Å. The fit gives about 0.013, which is too small to be resolved here."]}, "run_times": {"this_property": ["r²SCAN+SOC single point with band energies (10 atoms, 50 k-points, with a search for the band edges over many further k-points): 16 s on 16 vCPUs (Intel Xeon)."]}}